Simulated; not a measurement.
{"formula": "CsPb(BF4)3", "space_group": "Cm", "property": "Bader charges", "method": {"name": "r²SCAN, with Bader's analysis of the density", "program": "our DFT code", "known_error": "In our tests on over 100 crystals, our DFT code's and VASP's mean charges of an element differed by 0.01 e in the median, and by about 0.3 e at most, in perchlorates, where our DFT code's match a calculation with all the electrons."}, "notes": ["A Bader charge is not an oxidation state: in a salt it's usually smaller, and in an alloy it also counts how the atoms share the space.", "Our own script averages the atoms' charges, and gives any maximum of the density on a bond between two like atoms of a non-metal or metalloid to those atoms.", "The values leave out spin–orbit coupling.", "The remaining notes are on the crystal's structure and ground state.", "Without spin–orbit coupling, the gap in r²SCAN of a halide of Tl or Pb is typically about 10% too narrow.", "With spin–orbit coupling a gap in r²SCAN is usually too narrow, so it needn't be nearer the real one than the gap without."], "caution": "The crystal's structure or ground state is in some doubt; see the notes after the results.", "values": {"mean_charges_e": {"Cs": 0.97, "Pb": 1.7, "B": 2.52, "F": -0.85}, "mean_basin_volumes_Å3": {"Cs": 39.0, "Pb": 19.8, "B": 1.0, "F": 15.5}}, "structure": {"cell": {"a": 9.027, "b": 9.438, "c": 6.502, "beta": 76.68}, "sites": [["Cs", "2a", 0.048, 0, -0.2038], ["Pb", "2a", 0.5925, 0, 0.4254], ["B", "2a", 0.4499, 0, 0.9214], ["B", "4b", 0.3797, 0.2794, 0.4072], ["F", "2a", 0.3021, 0, 1.0329], ["F", "2a", 0.5542, 0, 0.053], ["F", "4b", -0.0196, 0.3799, 0.7869], ["F", "4b", 0.0363, 0.2114, 0.3947], ["F", "4b", 0.3396, 0.1361, 0.4268], ["F", "4b", 0.2981, 0.3534, 0.5854], ["F", "4b", 0.3433, 0.3396, 0.228]], "relaxed_in": "r²SCAN", "starting_structure": "a calculated one from the Materials Project"}, "ground_state": {"method": "r²SCAN", "program": "our DFT code", "energy_above_hull_meV_per_atom": 11, "magnetic_order": "none"}, "notes_on_the_results": {"notes": ["The basins leave out 8% of the cell, where the density is under 0.001 electrons per bohr³.", "The remaining notes are on the crystal's structure and ground state.", "The crystal's relaxation moved far from the starting structure."]}, "run_times": {"this_property": ["Our DFT code, r²SCAN single point with Bader charges (17 atoms, 147 k-points): 19 s on 16 vCPUs (Intel Xeon)."]}}